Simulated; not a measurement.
{"formula": "K2Cu3CoF12", "space_group": "P-1", "property": "effective masses", "method": {"name": "r²SCAN+U without spin–orbit coupling or phonons, as the bare bands' conductivity masses, averaged over each edge's carriers at 300 K", "program": "The DFT code and BoltzTraP2 26.3.1", "known_error": "We have no test on magnets, whose masses depend strongly on the functional and the U."}, "notes": ["A carrier's mass is the harmonic mean over directions.", "The distance to the next band is the least at one k-point, among the states within 0.1 eV of the edge.", "A density-of-states mass is that of one band with both spins which would hold as many carriers.", "The moments are held in their order, which a real crystal may have lost at 300 K. Another order, even of nearly the same energy, can halve or double a heavy mass.", "Values are capped at 50 mₑ. A heavier mass is only rough, and the interpolation's noise can make it far too light.", "These masses can depend strongly on the U, and with the same U two codes differed by a quarter in one of our tests. Real carriers in such a crystal may hop as small polarons, which are left out.", "Coordinates of k are in the reciprocal axes of the conventional cell.", "The remaining notes are on the crystal's structure and ground state.", "r²SCAN+U can choose the wrong magnetic order, or give one to a crystal that really has none.", "With a U, an order of the d orbitals can distort a crystal far more than it really does."], "caution": "Some of these results are doubtful; see the notes after them.", "values": {"electron_mass_mₑ": 2.8, "electron_masses_by_direction_mₑ": {"at 3° from b": 0.99, "at 24° from the normal to the ab plane": 23, "at 10° from the normal to the bc plane": 46}, "electron_density_of_states_mass_mₑ": 5.5, "effective_density_of_conduction_states_at_300_K_per_cm3": 3.3e+20, "conduction_bottom_at": "zone-boundary point k = (0, 0.5, 0)", "distance_to_the_next_conduction_band_of_its_spin_eV": 0.14, "distance_to_the_conduction_bottom_of_the_other_spin_eV": 0.74, "hole_mass_mₑ": 1.1, "hole_masses_by_direction_mₑ": {"at 3° from b": 0.4, "at 14° from the normal to the bc plane": 7.4, "normal to the ab plane": "over 50"}, "hole_density_of_states_mass_mₑ": 2.6, "effective_density_of_valence_states_at_300_K_per_cm3": 1e+20, "valence_top_at": "zone-boundary point k = (0.5, 0.5, 0)", "distance_to_the_next_valence_band_of_its_spin_eV": 0.97, "distance_to_the_valence_top_of_the_other_spin_eV": 0.88}, "structure": {"cell": {"a": 6.474, "b": 7.093, "c": 7.121, "alpha": 61.43, "beta": 88.26, "gamma": 63.62}, "sites": [["K", "2i", 0.3968, 0.6726, 0.6901], ["Cu", "1a", 0, 0, 0], ["Cu", "1c", 0, 0.5, 0], ["Cu", "1d", 0.5, 0, 0], ["Co", "1g", 0, 0.5, 0.5], ["F", "2i", 0.0489, 0.3601, 0.3071], ["F", "2i", 0.1077, 0.156, 0.745], ["F", "2i", 0.1329, 0.7083, 0.9815], ["F", "2i", 0.2997, 0.8839, 0.1632], ["F", "2i", 0.3013, 0.437, 0.5321], ["F", "2i", 0.3542, 0.2728, 0.0325]], "relaxed_in": "r²SCAN+U (U = 2.3 eV on Co)", "starting_structure": "a calculated one from the Alexandria database"}, "ground_state": {"method": "r²SCAN+U", "program": "dft", "energy_above_hull_meV_per_atom": 7, "magnetic_order": "ferrimagnetic"}, "notes_on_the_results": {"notes": ["The conduction band comes within 0.02 eV of its bottom at the zone-boundary point k = (0.5, 0.5, 0) too.", "Holes, whose edge lies at the zone-boundary point k = (0.5, 0.5, 0): 0.40 mₑ at 3° from b, 7.44 at 14° from the normal to the bc plane and 450 normal to the ab plane, with a harmonic mean of 1.15. Their density-of-states mass, that of one band with both spins which would hold as many carriers as all their valleys do, is 2.57 mₑ. At the edge's own wavevector, the next band of its spin lies 1.10 eV lower. Among the states within 0.1 eV of the edge, that vertical distance falls to about 0.97 eV. The other spin's edge lies about 0.88 eV lower.", "The gap of these bands, 0.10 eV, is well under HSE06's, 1.31, but HSE06 can overstate the gaps of such compounds, so either may be the nearer.", "The real crystal may be a metal, without these band edges.", "The remaining notes are on the crystal's structure and ground state.", "The crystal's relaxation moved far from the starting structure.", "The crystal's relaxation began in space group R-3m with 18 atoms in the primitive cell, and didn't keep that symmetry.", "The crystal has moments on Cu, which has no U, and in our tests on such compounds so narrow a gap in r²SCAN+U was typically a seventh of HSE06's."]}, "run_times": {"this_property": ["r²SCAN+U single point with band energies, 5 runs (18 atoms, 384 k-points, spin-polarised): from 39 s (bands at 266 k-points) to 2.1 min (bands at 128 k-points) on 16 vCPUs, summing to 7.7 min.", "BoltzTraP2, band interpolation and Boltzmann transport (18 atoms, 3 bands, 654 irreducible k-points): 9 s on 4 vCPUs (Intel Xeon).", "Together these used 2.1 vCPU-hours."]}}